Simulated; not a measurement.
{"formula": "Ni2IrGe", "space_group": "P4/mmm", "property": "plasma frequency and Fermi velocity", "method": {"name": "r²SCAN", "program": "The DFT code and BoltzTraP2 26.3.1", "known_error": "In our tests on 28 metals, its plasma frequencies missed the measured ones by 13% in the median and were mostly too high, most of all in the magnets Fe and FeSn, at 1.7 and 2.6 times the measured."}, "notes": ["BoltzTraP2 interpolated the bands from 360 irreducible k-points. The sums over the Fermi surface are at 300 K, without spin–orbit coupling. The plasma frequency is Drude's, unscreened. All electrons are taken to have one mean free path λ, which isn't calculated. Correlations that make electrons heavier are left out.", "These are the figures of the magnetic order that is given, and can change much with that order."], "caution": "The crystal's structure or ground state is in some doubt; see the notes after the results.", "structure": {"cell": {"a": 3.624, "c": 3.74}, "sites": [["Ni", "2e", 0, 0.5, 0.5], ["Ir", "1a", 0, 0, 0], ["Ge", "1c", 0.5, 0.5, 0]], "relaxed_in": "r²SCAN", "starting_structure": "a calculated one from the Alexandria database"}, "values": {"plasma_frequency_eV": 3.35, "rms_fermi_velocity_1e5_m_per_s": 3.6, "resistivity_times_mean_free_path_1e-16_ohm_m2": 17.7, "lowest_plasma_frequency_eV": 3.12, "highest_plasma_frequency_eV": 3.47, "resistivity_times_mean_free_path_along_best_axis_1e-16_ohm_m2": 17.5, "resistivity_times_mean_free_path_along_worst_axis_1e-16_ohm_m2": 18.1, "spin_polarisation_of_current_percent": 37}, "ground_state": {"method": "r²SCAN", "program": "dft", "energy_above_hull_meV_per_atom": 42, "magnetic_order": "ferromagnetic"}, "notes_on_the_results": {"notes": ["The plasma frequency is 3.47 eV in the ab plane and 3.12 along c, with a root mean square of 3.35.", "The resistivity times λ is 17.5 × 10⁻¹⁶ Ω m² in the ab plane and 18.1 along c, with a harmonic mean of 17.7.", "The mean plasma frequency is 2.77 eV for the majority spin and 1.89 eV for the minority spin, which add in squares. In these sums the two spins have 0.19 and 0.22 states per eV and atom, with root-mean-square velocities of 4.41 and 2.75 × 10⁵ m/s. With one relaxation time, the current's spin polarisation is 37%, in favour of the majority spin.", "The remaining notes are on the crystal's structure and ground state.", "DFT often gives a metal weak moments that the real one lacks, so this one's may not be real."]}, "run_times": {"this_property": ["r²SCAN single point with band energies (4 atoms, 4,056 k-points, bands at 150 k-points, spin-polarised): 37 s on 4 vCPUs (Intel Xeon).", "r²SCAN single point with band energies, 2 runs (4 atoms, 4,056 k-points, spin-polarised): 10 s (bands at 360 k-points) and 12 s (bands at 320 k-points) on 16 vCPUs (AMD EPYC).", "BoltzTraP2, band interpolation and Boltzmann transport, 2 runs (4 atoms, 10 bands): 10 s (360 irreducible k-points) and 13 s (150 irreducible k-points) on 4 vCPUs (AMD EPYC).", "Together these used 9.9 vCPU-minutes."]}}